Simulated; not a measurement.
{"formula": "Mn3Al10", "space_group": "P6_3/mmc", "property": "phonon-limited electrical resistivity", "method": {"name": "An attempt at harmonic phonons and their coupling to each spin's electrons by linear response in PBEsol, without spin–orbit coupling, and then at the Boltzmann equation with the spins held as they came out, whose result our own script scales to the converged plasma energies", "program": "dft"}, "notes": ["Those differ slightly, which adds to the error of any difference between the runs, and can by itself fail a check.", "Magnons and disorder of the spins are left out. They add to the resistivity and mix the two spins' currents, the more so the nearer the ordering temperature is, which isn't calculated here.", "These numbers are for spins that are held in order, which can itself make directions differ. If the real crystal orders only below 300 K, or not at all, then at 300 K its current isn't polarised, and any disordered moments may scatter more than the phonons do.", "It's in PBEsol since the DFT code's linear response in r²SCAN doesn't take magnets.", "The remaining notes are on the crystal's structure and ground state.", "r²SCAN can give a metal moments that are too large, or that the real one lacks, and can choose the wrong order."], "caution": "Some of these results are doubtful; see the notes after them.", "values": {"resistivity_300K_microohm_cm": null}, "structure": {"cell": {"a": 7.517, "c": 7.864}, "sites": [["Mn", "6h", 0.1173, 0.2346, 0.25], ["Al", "2a", 0, 0, 0], ["Al", "6h", 0.4574, 0.9148, 0.25], ["Al", "12k", 0.2041, 0.4082, 0.5632]], "relaxed_in": "r²SCAN", "starting_structure": "a calculated one from the Materials Project"}, "ground_state": {"method": "r²SCAN", "program": "dft", "energy_above_hull_meV_per_atom": 0, "magnetic_order": "antiferromagnetic"}, "notes_on_the_results": {"notes": ["No value is given. PBEsol loses or turns 100% of its moments, so the response would be of another state than the ground state's. Either state may be the real one.", "The run's numbers follow all the same. They may be far off.", "The DFT code relaxed the crystal again in PBEsol, starting from the ground state's magnetic order, where its volume is 3.5% smaller. The moments within its atoms' spheres are 66% below the ground state's, and its net moment is 1.98 μB per formula unit, against the ground state's 0.00. Linear response gave its harmonic phonons and their coupling to each spin's electrons, on a mesh that stands for a supercell 15 Å wide.", "With the spins held as they came out, the Boltzmann equation gives a perfect crystal 103 μΩ cm from phonons at 300 K. The mean free path, weighted by the current, is 5.49 nm.", "Carriers, in PBEsol: those of the majority spin have a plasma energy of 1.19 eV and 0.58 states per eV per atom, with λ = 1.10 and λ_tr = 1.08. Those of the minority have a plasma energy of 1.39 eV and 0.12 states per eV per atom, with λ = 0.22 and λ_tr = 0.21. λ_tr counts each collision by how much it turns the current.", "By Ziman's formula, each spin's conductivity goes as its plasma energy squared over λ_tr. If only phonons scatter, and no collision flips a spin, the current's spin polarisation is then −75%.", "By Drude's formula, the resistivity is scaled from the plasma energies on the Fermi surface's mesh to the converged ones. On half as many points along each axis of that mesh, it differs by 1%. For any spin that carries much of the current, the full mesh's density of states is within 3% of the converged one. The phonons' own mesh wasn't refined."], "on_the_method": {"known_error": "It leaves out magnons and disorder of the spins, and in our tests it gave 0.24 to 0.79 times the measured resistivities of seven magnets that are ordered at 300 K, and Fe's current a polarisation of 21%, against 77% measured in a film (arXiv:2412.20531). Those runs had passed the checks that this one failed."}}, "run_times": {"this_property": ["PBEsol single point, 2 runs (26 atoms): 24 s (7×7×7 k-mesh) and 30 s (3×3×3 k-mesh, spin-polarised) on 4 vCPUs (AMD EPYC).", "PBEsol relaxation (26 atoms, 5×5×5 k-mesh, spin-polarised, 10 steps): 2.8 min on 16 vCPUs (AMD EPYC).", "PBEsol single point, 2 runs (26 atoms, 7×7×7 k-mesh, spin-polarised): 56 s to 3.5 min each on 16 vCPUs (AMD EPYC).", "PBEsol relaxation (26 atoms, 7×7×7 k-mesh, spin-polarised, 5 steps): 26 s on 16 vCPUs (AMD EPYC).", "PBEsol DFPT electron–phonon coupling with its ground state and Boltzmann resistivity (26 atoms, 4×4×4 k-mesh, 2×2×2 q-mesh, 12×12×12 fine k- and q-mesh, spin-polarised): 64 min on 60 vCPUs (Intel Xeon).", "Together these used 66 vCPU-hours."]}}